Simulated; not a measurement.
{"step": "Cu(hfac)2* + H* → Cu(hfac)* + Hhfac*", "abbreviations": {"Hhfac": "hexafluoroacetylacetone (enol), C5H2O2F6", "hfac": "hexafluoroacetylacetonate, C5HO2F6"}, "face": "η₂-CuAl(001)", "about": "Part of a network of reactions for the thermal atomic layer deposition of CuAl on itself. The slab was cut from the crystal at rev-vdW-DF2's lattice (a = 12.064, b = 4.085, c = 6.914 Å), and is 11.3 Å thick, with its lowest 70% of atoms held and Al and Cu outermost. That cell is monoclinic, with β = 124.9°. In rev-vdW-DF2 it had the lowest surface energy of 43 endings of 6 low-index faces that aren't polar, each in its smallest cell, at chemical potentials midway between those of the film's equilibria with its two neighbouring solids. In rev-vdW-DF2's tests of this slab with Cl, CO and an adatom, a finer k-mesh than the energies' moved an energy of adsorption by up to 0.02 eV (1.6%), a wider cell (where the site was the same) by 0.01 eV (1.1%), and more held layers by 0.05 eV (3.6%), where the percentages are of those energies' mean size. The film is taken to be this form of the crystal, though it may grow in another, or be amorphous.", "method": "Plane-wave PAW DFT in our DFT code. rev-vdW-DF2 made the structures and vibrations, from starts that learned potentials proposed, and r²SCAN+rVV10, optB88-vdW and RPBE are single points on those structures. optB88-vdW is close kin to rev-vdW-DF2, so their agreement shows little, and RPBE has no dispersion, so it binds large fragments too weakly. A star marks what is adsorbed. Each fragment is alone in its cell on a clean face, where a film that grows is crowded and rough. Energies are electronic, with no zero-point energy unless they say so. The slab is Al72Cu66, with its lowest 96 atoms held, in a cell of 1.48 nm² by 32.5 Å, with a dipole correction. Its k-mesh is 2×2 shifted for structures and 3×3 shifted for energies, which are extrapolated from a Gaussian smearing of 0.2 eV. Each energy had a search for lower electronic states. rev-vdW-DF2's also tested for a magnet, and the other methods have spin only where it found one. Wavenumbers are with the slab held still, so by the reduced mass the stretch of a bond to one of its atoms is too low, by up to about half where that atom is much the lighter. Reactants and products are each at their lowest found, and apart, from runs that aren't among those timed here. For a metal complex that any cycle doses, a whole silane, H2, O2, O3 and N2O, that is only among the forms in which it lands from the gas. Atoms count as bonded within 1.22 times the sum of their covalent radii plus 0.1 Å, and hollows of different stacking aren't told apart.", "search": "The learned potential PET-MAD began 64 scans, and refined the lowest, which it also tried at 24 other places. Another learned potential climbed from 32 copies of the lowest tops. DFT tried 2 of the lowest paths, and a lower one may exist. Moves between sites and conformers are taken to be faster than the step. One calculator jumped between all these structures, which is the likely cause of any warning on its trajectory's energy.", "known_errors": ["Against 15 barriers of small molecules on Ru, Rh, Ir and NiAl, derived from measurements (three are those of functionals that match molecular beams, one of them RPBE), the mean absolute error was 0.41 eV (46% of the mean size) in rev-vdW-DF2, 0.50 (55%) in r²SCAN+rVV10, 0.35 (39%) in optB88-vdW and 0.16 (18%) in RPBE. On average rev-vdW-DF2 put the 7 from the gas 0.56 eV (77%) too low, the 5 splittings on the surface 0.29 eV (31%) too low and the 3 recombinations 0.28 eV (22%) too high. In rev-vdW-DF2, 29 differences between them of over 0.2 eV (0.87 on average) were 58% off, and 86% had the right sign. So rev-vdW-DF2 missed our pass mark (0.2 eV and 25%, with differences under 50% off and 85% right in sign). RPBE met it. Trends between faces are barely tested. No measured case had a halogen, a precursor or a large ligand, or was on Mo or a silicide.", "In all 26 whole reactions that were checked against tabulated enthalpies (of metal halides, carbonyls and RuO₄), all four methods put the way from the gaseous precursor to the film too far uphill, by a mean 1.6 to 1.9 eV a molecule (47% to 57% of the mean size). Their spread doesn't show this error, and how it's shared among the steps is unknown.", "A random 162 steps were searched again on PET-MAD alone, about three times as hard and from another seed. In rev-vdW-DF2 its top was over 0.1 eV lower (about 14% of a typical barrier) in 24, and that much higher in 11. Only 10 of the lower ones were converged saddles that lead to the products, and those were at most 0.5 eV lower.", "As a test of the program alone, VASP made r²SCAN+rVV10 single points on the same structures for 1099 steps of smaller fragments without spin. Its barriers differed from our DFT code's by a mean 0.004 eV (0.6% of their mean size), and by at most 0.03."], "outcome": "The top is a saddle that was converged on DFT's forces, with a negative curvature along its mode. DFT relaxations from its two sides gave the structures before and after it. Those could stop at 0.05 eV/Å, so either may be a shelf and no true minimum.", "top_above_the_reactants_eV": {"rev-vdW-DF2": 1.58, "r²SCAN+rVV10": 1.69, "optB88-vdW": 1.75, "RPBE": 1.49, "range": "0.26 eV, 16% of their mean size (0.17 eV without RPBE)"}, "reaction_energy_eV": {"rev-vdW-DF2": -1.18, "r²SCAN+rVV10": -1.18, "optB88-vdW": -1.06, "RPBE": -0.93, "range": "0.25 eV, 23% of their mean size (0.12 eV without RPBE)", "signs": "agree"}, "rates": {"about": "By transition-state theory, at kT/h over the highest in free energy of the top and the two sides, with no tunnelling, diffusion or count of equivalent paths. Where two fragments meet, a constant is per site, and is to be multiplied by both coverages. The adsorbate's atoms vibrate harmonically on a rigid slab, with imaginary modes and those under 50 cm⁻¹ raised to that, which understates the entropy of what is loosely bound.", "°C": [200, 300, 400], "forward": {"rev-vdW-DF2_zero_point_change_to_the_top_eV": -0.08, "rev-vdW-DF2_prefactor_over_the_top_at_300_°C_per_s": "2.1e+13", "log10_rate_constant_per_s": {"rev-vdW-DF2": [-2.7, 0.2, 2.2], "r²SCAN+rVV10": [-3.8, -0.8, 1.4], "optB88-vdW": [-4.5, -1.3, 0.9], "RPBE": [-1.7, 1.0, 2.9], "range": [2.8, 2.3, 2.0], "range_without_RPBE": [1.8, 1.5, 1.3]}}, "backward": {"rev-vdW-DF2_zero_point_change_to_the_top_eV": -0.19, "rev-vdW-DF2_prefactor_over_the_top_at_300_°C_per_s": "3.4e+14", "log10_rate_constant_per_s": {"rev-vdW-DF2": [-13.0, -8.1, -4.6], "r²SCAN+rVV10": [-14.1, -9.0, -5.4], "optB88-vdW": [-13.5, -8.5, -5.0], "RPBE": [-9.3, -5.0, -2.0], "range": [4.8, 4.0, 3.4], "range_without_RPBE": [1.1, 0.9, 0.8]}}}, "in_rev-vdW-DF2": {"apart": {"Cu(hfac)2*": "Cu to 3 Al and 2 Cu; O to 1 Al (×3); C to 1 Al", "H*": "H to 1 Al", "Cu(hfac)*": "Cu to 3 Al and 2 Cu; O to 1 Al (×2); C to 1 Al", "Hhfac*": "O to 1 Al (×2); C to 1 Al"}, "along_the_path": {"before": {"eV_against_the_top_on_the_structures_mesh": -1.25, "parting_Cu1–O16_Å": 2.09, "forming_O16–H30_Å": 2.5, "bonded": "Cu to 3 Al and 2 Cu; O to 1 Al (×3); C to 1 Al; F to 1 Al; H to 1 Al and 1 Cu"}, "top": {"eV_against_the_top_on_the_structures_mesh": 0.0, "parting_Cu1–O16_Å": 2.46, "forming_O16–H30_Å": 1.26, "bonded": "Cu to 3 Al and 2 Cu; O to 1 Al (×3); C to 1 Al; H to 1 Al"}, "after": {"eV_against_the_top_on_the_structures_mesh": -0.56, "parting_Cu1–O16_Å": 2.58, "forming_O16–H30_Å": 0.99, "bonded": "Cu to 3 Al and 2 Cu; O to 1 Al (×3); C to 1 Al"}}, "at_the_top": {"bonds_to_the_slab_Å": {"Cu1–Cu(s)": [2.49, 2.55], "Cu1–Al(s)": [2.51, 2.66, 2.84], "O2–Al(s)": [1.81], "O16–Al(s)": [1.98], "C20–Al(s)": [2.21], "O21–Al(s)": [1.79], "H30–Al(s)": [1.99]}, "own_bonds_Å": {"O2–C3": 1.3, "C3–C4": 1.38, "C4–C6": 1.42, "Cu1–O7": 2.0, "C6–O7": 1.26, "C6–C8": 1.54, "C8–F9": 1.35, "C8–F10": 1.35, "C8–F11": 1.37, "C3–C12": 1.53, "C12–F13": 1.35, "C12–F14": 1.37, "C12–F15": 1.35, "O16–C17": 1.4, "C17–C18": 1.35, "C18–C20": 1.48, "C20–O21": 1.42, "C20–C22": 1.53, "C22–F23": 1.36, "C22–F24": 1.37, "C22–F25": 1.36, "C17–C26": 1.51, "C26–F27": 1.38, "C26–F28": 1.34, "C26–F29": 1.35}, "bader_charge_e": -2.92, "bader_charges_e": {"Cu1": 0.21, "O2": -1.34, "C3": 0.75, "C4": -0.02, "C6": 0.85, "O7": -1.11, "C8": 1.73, "F9": -0.63, "F10": -0.62, "F11": -0.64, "C12": 1.73, "F13": -0.62, "F14": -0.64, "F15": -0.63, "O16": -1.18, "C17": 0.44, "C18": -0.0, "C20": 0.09, "O21": -1.3, "C22": 1.69, "F23": -0.64, "F24": -0.66, "F25": -0.62, "C26": 1.72, "F27": -0.64, "F28": -0.63, "F29": -0.62}, "work_function_eV": {"clean": 4.1, "with_it": 4.78}, "d_band_centre_of_the_bonded_atoms_when_clean_eV": -3.66, "largest_move_of_a_slab_atom_Å": 0.42, "wavenumbers_cm-1": "1355i 21 24 28 31 34 38 42 49 51 56 59 62 82 85 91 103 116 138 145 154 157 176 190 210 232 235 265 267 280 291 294 299 318 331 352 361 386 421 432 467 469 482 483 500 513 544 545 580 585 609 620 629 675 676 704 709 716 773 780 801 817 838 861 906 940 964 1006 1020 1029 1052 1068 1071 1114 1127 1134 1146 1152 1166 1197 1205 1227 1257 1317 1420 1483 1542 1609 3082 3134", "structure_Å": "Cu1 0.00 0.00 1.30; O2 -3.18 -3.00 1.99; C3 -2.68 -3.52 3.07; C4 -1.46 -3.25 3.67; H5 -1.16 -3.91 4.47; C6 -0.57 -2.19 3.35; O7 -0.85 -1.14 2.70; C8 0.88 -2.29 3.86; F9 1.08 -3.31 4.72; F10 1.26 -1.15 4.47; F11 1.72 -2.47 2.80; C12 -3.57 -4.61 3.66; F13 -4.82 -4.14 3.89; F14 -3.70 -5.64 2.76; F15 -3.10 -5.14 4.80; O16 2.22 0.81 1.95; C17 2.46 1.97 2.69; C18 1.68 3.08 2.72; H19 2.07 3.87 3.36; C20 0.39 3.39 2.07; O21 -0.33 2.25 1.66; C22 -0.46 4.19 3.05; F23 0.16 5.34 3.42; F24 -1.66 4.55 2.51; F25 -0.75 3.51 4.19; C26 3.70 1.87 3.54; F27 4.85 1.91 2.78; F28 3.80 2.88 4.43; F29 3.74 0.70 4.21; H30 3.24 0.20 1.52; Cu(s) 0.12 0.28 -1.24; Al(s) -0.07 -2.00 -0.22; Al(s) -1.21 2.05 0.10; Cu(s) -2.01 -0.41 -0.12; Al(s) 2.29 1.04 -0.01; Al(s) -2.74 -2.86 0.25; Al(s) 0.90 4.64 0.33"}}, "notes": ["Whatever has over nine atoms other than H is in a wider cell than the rest. Each energy is taken against its own cell's clean slab."], "run_times": ["a search for a fragment's poses with the learned potential PET-MAD (167 atoms): 3,991 s on 16 vCPUs (AMD EPYC).", "a search for a step's saddles with the learned potential PET-MAD (168 atoms): 11,561 s on 16 vCPUs (Intel Xeon).", "rev-vdW-DF2 search for a saddle and its ends in our DFT code, with the learned potential PET-MAD choosing the steps, 2 runs (168 atoms): 3,752 to 6,434 s each on 16 vCPUs (Intel Xeon).", "rev-vdW-DF2 relaxation of a slab in our DFT code (138 atoms): 83 s on 16 vCPUs (AMD EPYC).", "rev-vdW-DF2 single point on a slab in our DFT code, with a search for lower electronic states, 2 runs (138 atoms): 90 to 784 s each on 16 vCPUs (AMD EPYC).", "r²SCAN+rVV10 single point on a slab in our DFT code, with a search for lower electronic states, 2 runs (138 to 168 atoms): 339 to 880 s each on 16 vCPUs (AMD EPYC, Intel Xeon).", "optB88-vdW single point on a slab in our DFT code, with a search for lower electronic states, 2 runs (138 to 168 atoms): 152 to 178 s each on 16 vCPUs (AMD EPYC).", "RPBE single point on a slab in our DFT code, with a search for lower electronic states, 2 runs (138 to 168 atoms): 117 to 186 s each on 16 vCPUs (AMD EPYC, Intel Xeon).", "searches for saddles and their ends with a learned potential, and not DFT (168 atoms): 32 s on one shared H100.", "a run of our DFT code that needed more memory (168 atoms): 399 s on 16 vCPUs (Intel Xeon).", "rev-vdW-DF2 single point on a slab in our DFT code, with a search for lower electronic states (168 atoms): 442 s on 32 vCPUs (AMD EPYC).", "rev-vdW-DF2 force constants of an adsorbate by finite differences in our DFT code, 5 runs (168 atoms): 1,310 to 3,169 s each on 16 vCPUs (AMD EPYC, Intel Xeon)."]}